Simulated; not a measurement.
{"formula": "YbAl2", "space_group": "Fd-3m", "property": "relaxed structure and ground state", "method": {"name": "HSEsol", "program": "dft", "in_general": "The crystal is relaxed with density functional theory in a plane-wave PAW code, using HSEsol, a hybrid of PBEsol with a quarter of exact exchange at short range, with spin. DFT starts from a learned potential's guess (PET-MAD or PET-OMat) where that lies near the starting structure, and from the starting structure too where the guess goes far. A few collinear magnetic orders are tried wherever a moment survives, and the relaxation keeps the starting symmetry unless such an order lowers it. All this is at 0 K, for perfectly ordered crystals, without zero-point energy, spin–orbit coupling, a Hubbard U or long-range dispersion forces. Here r²SCAN relaxes each crystal first and searches its magnetic orders. HSEsol then relaxes it again on a coarser k-mesh, and its energy is corrected to the usual mesh by the change that r²SCAN shows between the two. In HSE06, where we tested it, that leaves an error of about 2 meV per atom in an insulator, and up to 20 in a metal. Where both functionals give a crystal no moments and a gap of over 0.15 eV, and r²SCAN shows that the coarser mesh displaces its structure, that is corrected in the same way.", "caveats": ["HSEsol keeps HSE06's screening length, which HSE06's authors chose partly by its agreement with 13 solids' measured band gaps."]}, "notes": ["Yb's 4f electrons are in the valence. Functionals often place such levels poorly, and we haven't tested HSEsol on them.", "HSEsol began from r²SCAN's result, and ran on a coarser k-mesh. Its energy is corrected to the usual mesh by the change that r²SCAN shows between the two, which in a metal leaves it uncertain by 5 to 20 meV per atom."], "values": {"volume_Å3_per_atom": 20.55, "density_g_per_cm3": 6.12, "formation_energy_eV_per_atom": -0.392, "band_gap_eV": 0.0, "magnetic_order": "none"}, "structure": {"origin_choice": 2, "cell": {"a": 7.901}, "sites": [["Yb", "8a", 0.125, 0.125, 0.125], ["Al", "16d", 0.5, 0.5, 0.5]], "relaxed_in": "HSEsol", "starting_structure": "a calculated one from the Materials Project", "before_relaxation": {"space_group": "Fd-3m", "origin_choice": 2, "cell": {"a": 7.973}, "sites": [["Yb", "8a", 0.125, 0.125, 0.125], ["Al", "16d", 0.5, 0.5, 0.5]]}}, "notes_on_the_results": {"notes": ["Relaxed YbAl₂: space group Fd-3m, 6 atoms in the primitive cell, 20.55 Å³ per atom, 6.12 g/cm³", "Neighbours: Yb has 12 Al at 3.28 Å and 4 Yb at 3.42 Å. Al has 6 Al at 2.79 Å and 6 Yb at 3.28 Å [icosahedron].", "Formation energy: −0.392 eV per atom, from fcc Yb (space group Fm-3m) and fcc Al (space group Fm-3m).", "Magnetism: no moments. No lower state with moments came from a search in r²SCAN.", "r²SCAN had relaxed the crystal to 19.97 Å³ per atom.", "Band gap (HSEsol): none, so it is a metal."]}, "run_times": {"this_calculation": ["r²SCAN single point, 11 runs (6 atoms): from 3 s (7×7×7 k-mesh, light settings) to 17 s (4×4×4 k-mesh, spin-polarised) on 4 vCPUs (AMD EPYC), summing to 83 s.", "r²SCAN single point, 3 runs (12 atoms, spin-polarised, light settings): from 12 s (256 k-points) to 22 s (216 k-points) on 16 vCPUs (AMD EPYC), summing to 48 s.", "r²SCAN relaxation (6 atoms, 7×7×7 k-mesh, 5 steps): 16 s on 4 vCPUs (AMD EPYC).", "HSEsol relaxation (6 atoms, 5×5×5 k-mesh, 4 steps): 2.5 min on 16 vCPUs (Intel Xeon).", "Together these used 60 vCPU-minutes."]}}